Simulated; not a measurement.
{"material": "LaS on InAs(001)", "family": "metallic compounds on III–V and II–VI semiconductors", "design": {"semiconductor": "InAs", "face": "(001)", "contact": "LaS"}, "name": "LaS on InAs(001)", "semiconductor": "InAs", "semiconductor_face": "(001)", "contact": "LaS", "contact_structure": "relaxed from COD 1539531", "contact_space_group": "Fm-3m", "spin": "none, so any magnetic order is left out", "terminating_element": null, "segregated_element": null, "method": "Periodic cells of alternating semiconductor and contact, each with two interfaces and its own orientation of the contact, which takes the strain. The learned potential PET-MAD chose each cell's endings and arrangement. Our DFT code then relaxed all but the semiconductor's middle in r²SCAN (PAW, 480 eV). A barrier joins r²SCAN's Fermi level to the bulk's HSE06 band edges through the electrostatic potential in that middle, with spin–orbit coupling in the valence edge. It and the interface energy are means of the cell's two interfaces. The interface energy is against the bulk semiconductor and the strained contact, whose strain energy is the learned potential's, at the chemical potentials given, which are in the middle of any range that is left free, and against the pure element for any added atoms. That with no reservoir has each cell at the potentials that favour it least, of those that the two crystals allow. A relaxation has settled once its forces are under 0.12 eV/Å and the next step promises under 0.03 eV, or once they are under 0.35 eV/Å and two steps have gained under 0.03 eV.", "check_against_measurements": {"summary": "This method failed its comparison with measurements on such contacts. Against 47 published barriers of cleanly laid contacts on III–V crystals, nearly all pure metals and two on an antimony-covered face, it was 0.30 eV off (root mean square), and 0.19 eV too low on average. The difference between two contacts on one crystal was 0.22 eV off, which is worse than the 0.17 eV of predicting none, though the difference between two semiconductors under one metal did beat that. These compounds, the ordered alloys and interface energies are unchecked. So these values are this method's, and aren't known to be a real contact's.", "properties": {}}, "notes": ["arsenic's chemical potential is against its layers as r²SCAN relaxed them, which lie much further apart than in grey arsenic", "every interface is clean and at 0 K; the search lets the outer 3 to 4 Å of each crystal mix, which for a reactive metal can take up most or all of the contact, as that may be only 11 Å thick", "the search is short and can miss the lowest arrangement, and the barriers have no image lowering or band bending", "the k-mesh is shifted to leave out the zone's centre, so states at a band's very edge aren't sampled; a negative barrier means that the Fermi level lies in the band, and its size is rough", "VASP supplied the band edges' small steps from the k-mesh to the true extrema, and the spin–orbit shift"], "caution": "Some of these results are doubtful; see the notes after them.", "electron_barrier_eV": -0.63, "hole_barrier_eV": 0.88, "hse06_band_gap_eV": 0.25, "interface_energy_J_per_m2": 0.43, "interface_energy_with_no_reservoir_J_per_m2": 0.56, "values_are": "means over the cells", "cells_without_a_result": 0, "barrier_standard_error_eV": 0.34, "barrier_standard_error_is": "from the difference between a cell's two interfaces", "chemical_potentials_against_the_elements_eV": {"In": -0.39, "As": -0.39, "La": -2.44, "S": -2.44}, "cells": [{"contact_face": "(100)", "contact_strains_percent": [3.7, 3.7], "area_angstrom2": 37.3, "formula": "As18In16La10S10", "electron_barrier_eV": -0.47, "hole_barrier_eV": 0.72, "interface_energy_J_per_m2": 0.24, "rough_electron_barriers_at_the_semiconductors_upper_and_lower_faces_from_the_field_in_its_middle_eV": [-1.35, 0.41], "k_mesh": [4, 4, 1], "largest_force_eV_per_angstrom": 0.035, "relaxation_settled": true, "thickest_mixed_layer_angstrom": 0.0, "contact_atoms": 20, "contact_atoms_over_3.6_angstrom_from_the_semiconductors": 14, "structure_from_the_learned_potential": {"lattice_angstrom": [[4.319, 4.319, 0.0], [-4.319, 4.319, 0.0], [2.173, 0.017, 41.348]], "species": ["La", "La", "S", "S", "S", "S", "La", "La", "As", "As", "In", "In", "As", "As", "In", "In", "As", "As", "In", "In", "As", "As", "In", "In", "As", "As", "In", "In", "As", "As", "In", "In", "As", "As", "In", "In", "As", "As", "In", "In", "As", "As", "La", "La", "S", "S", "La", "La", "S", "S", "La", "La", "S", "S"], "cartesian_positions_angstrom": [[-2.156, 2.162, -18.492], [2.163, 2.162, -18.492], [0.0, 0.0, -18.39], [0.001, 4.319, -18.39], [2.158, 2.153, -15.737], [-2.162, 2.154, -15.737], [0.001, -0.006, -15.036], [0.001, 4.314, -15.036], [0.003, 2.158, -12.982], [0.003, 6.477, -12.981], [2.162, 6.47, -11.451], [-2.157, 6.47, -11.451], [2.162, 4.311, -9.906], [-2.157, 4.311, -9.906], [-4.318, 4.315, -8.401], [0.001, 4.316, -8.401], [0.001, 2.155, -6.855], [0.001, 6.474, -6.855], [-2.16, 2.16, -5.344], [2.16, 2.16, -5.344], [-2.16, 4.319, -3.818], [2.16, 4.319, -3.818], [4.319, 4.319, -2.29], [0.0, 4.319, -2.29], [0.0, 2.16, -0.764], [0.0, 6.478, -0.764], [-2.16, 2.16, 0.764], [2.16, 2.16, 0.764], [-2.16, 4.319, 2.29], [2.16, 4.319, 2.29], [4.319, 4.319, 3.818], [0.0, 4.319, 3.818], [0.0, 2.16, 5.344], [0.0, 6.478, 5.344], [2.159, 6.483, 6.841], [-2.16, 6.483, 6.842], [2.158, 4.325, 8.408], [-2.161, 4.322, 8.408], [-0.001, 4.331, 9.875], [-0.001, 0.012, 9.875], [-0.002, 2.168, 11.67], [0.003, 6.486, 11.67], [-2.154, 4.327, 12.671], [2.165, 4.323, 12.671], [0.006, 0.018, 14.62], [0.006, 4.337, 14.62], [0.01, 6.501, 16.681], [0.01, 2.182, 16.681], [2.166, 4.338, 17.228], [-2.153, 4.334, 17.228], [2.171, 4.342, 20.002], [-2.148, 4.341, 20.002], [0.008, 6.498, 19.84], [0.008, 2.18, 19.84]]}, "structure_relaxed_in_r2scan": {"lattice_angstrom": [[4.319, 4.319, 0.0], [-4.319, 4.319, 0.0], [2.166, 0.02, 41.205]], "species": ["La", "La", "S", "S", "S", "S", "La", "La", "As", "As", "In", "In", "As", "As", "In", "In", "As", "As", "In", "In", "As", "As", "In", "In", "As", "As", "In", "In", "As", "As", "In", "In", "As", "As", "In", "In", "As", "As", "In", "In", "As", "As", "La", "La", "S", "S", "La", "La", "S", "S", "La", "La", "S", "S"], "cartesian_positions_angstrom": [[-2.16, 2.157, -18.455], [2.16, 2.157, -18.455], [-0.0, -0.003, -18.305], [0.0, 4.316, -18.305], [2.16, 2.156, -15.689], [-2.159, 2.156, -15.689], [0.0, -0.003, -15.016], [0.0, 4.316, -15.016], [0.0, 2.156, -12.966], [0.0, 6.475, -12.966], [2.16, 6.476, -11.454], [-2.159, 6.476, -11.454], [2.16, 4.316, -9.896], [-2.159, 4.316, -9.896], [-4.319, 4.317, -8.397], [0.0, 4.317, -8.397], [0.0, 2.158, -6.848], [0.0, 6.477, -6.848], [-2.16, 2.16, -5.344], [2.16, 2.16, -5.344], [-2.16, 4.319, -3.818], [2.16, 4.319, -3.818], [4.319, 4.319, -2.29], [0.0, 4.319, -2.29], [0.0, 2.16, -0.764], [0.0, 6.478, -0.764], [-2.16, 2.16, 0.764], [2.16, 2.16, 0.764], [-2.16, 4.319, 2.29], [2.16, 4.319, 2.29], [4.319, 4.319, 3.818], [0.0, 4.319, 3.818], [0.0, 2.16, 5.344], [0.0, 6.478, 5.344], [2.16, 6.482, 6.851], [-2.159, 6.482, 6.851], [2.16, 4.323, 8.407], [-2.159, 4.323, 8.407], [0.001, 4.326, 9.898], [0.001, 0.007, 9.898], [0.0, 2.167, 11.627], [0.002, 6.486, 11.627], [-2.158, 4.329, 12.796], [2.162, 4.326, 12.796], [0.002, 0.013, 14.599], [0.002, 4.332, 14.599], [0.004, 6.493, 16.727], [0.006, 2.174, 16.727], [2.164, 4.334, 17.155], [-2.155, 4.334, 17.155], [2.166, 4.337, 19.937], [-2.153, 4.336, 19.937], [0.006, 6.496, 19.767], [0.007, 2.177, 19.766]]}}, {"contact_face": "(100)", "contact_strains_percent": [3.7, 3.7], "area_angstrom2": 93.3, "formula": "As41In36La25S25", "electron_barrier_eV": -0.56, "hole_barrier_eV": 0.81, "interface_energy_J_per_m2": 0.33, "rough_electron_barriers_at_the_semiconductors_upper_and_lower_faces_from_the_field_in_its_middle_eV": [-0.08, -1.04], "k_mesh": [4, 4, 1], "largest_force_eV_per_angstrom": 0.072, "relaxation_settled": true, "thickest_mixed_layer_angstrom": 1.8, "contact_atoms": 50, "contact_atoms_over_3.6_angstrom_from_the_semiconductors": 33, "structure_from_the_learned_potential": {"lattice_angstrom": [[4.319, 8.638, 0.0], [-8.638, 4.319, 0.0], [-3.142, -3.413, 38.895]], "species": ["S", "S", "S", "S", "S", "La", "La", "La", "La", "La", "S", "S", "S", "S", "S", "S", "As", "La", "La", "La", "La", "La", "As", "As", "As", "As", "As", "In", "In", "In", "In", "In", "As", "As", "As", "As", "As", "In", "In", "In", "In", "In", "As", "As", "As", "As", "As", "In", "In", "In", "In", "In", "As", "As", "As", "As", "As", "In", "In", "In", "In", "In", "As", "As", "As", "As", "As", "In", "In", "In", "In", "In", "As", "As", "As", "As", "As", "In", "In", "In", "In", "In", "As", "As", "As", "As", "As", "In", "In", "In", "In", "In", "As", "As", "In", "As", "As", "La", "La", "La", "La", "As", "La", "S", "S", "S", "S", "S", "S", "La", "La", "S", "La", "La", "La", "S", "S", "La", "La", "La", "La", "La", "S", "S", "S", "S", "S"], "cartesian_positions_angstrom": [[-1.833, 5.099, -16.111], [-5.17, 2.739, -16.13], [1.367, 8.155, -15.904], [0.454, 1.526, -16.009], [-4.452, 8.674, -16.055], [-1.581, 8.618, -15.408], [-4.665, 5.591, -15.354], [1.271, 4.299, -15.227], [-4.441, 11.614, -15.169], [-2.318, 2.421, -14.958], [-2.601, 10.661, -13.331], [2.448, 5.952, -13.364], [-6.193, 6.62, -13.331], [-2.205, 7.072, -13.298], [-0.514, 3.995, -13.218], [-3.922, 3.998, -13.212], [2.131, 9.138, -12.461], [0.077, 6.39, -11.723], [-4.172, 6.325, -11.384], [0.213, 2.155, -11.328], [-0.208, 10.766, -11.303], [-4.419, 10.731, -11.194], [2.131, 8.509, -10.07], [-6.45, 4.289, -10.136], [-2.236, 8.587, -10.14], [-2.107, 4.245, -10.152], [-6.452, 8.586, -10.098], [-0.002, 4.355, -8.446], [-4.199, 4.3, -8.399], [-4.349, 8.588, -8.36], [-0.245, 8.604, -8.369], [-8.435, 4.366, -8.333], [-0.003, 10.781, -6.906], [-4.318, 6.439, -6.879], [-4.327, 10.8, -6.914], [0.004, 2.21, -6.891], [0.008, 6.466, -6.89], [2.16, 6.478, -5.344], [-2.16, 2.16, -5.344], [-2.16, 6.478, -5.344], [-2.16, 10.797, -5.344], [-6.478, 6.478, -5.344], [2.16, 8.638, -3.818], [-2.16, 4.319, -3.818], [-2.16, 8.638, -3.818], [-6.478, 4.319, -3.818], [2.16, 4.319, -3.818], [-4.319, 8.638, -2.29], [0.0, 0.0, -2.29], [0.0, 4.319, -2.29], [0.0, 8.638, -2.29], [-4.319, 4.319, -2.29], [-4.319, 10.797, -0.764], [0.0, 2.16, -0.764], [0.0, 6.478, -0.764], [-4.319, 2.16, -0.764], [-4.319, 6.478, -0.764], [-2.16, 6.478, 0.764], [-2.16, 10.797, 0.764], [-6.478, 6.478, 0.764], [2.16, 6.478, 0.764], [-2.16, 2.16, 0.764], [-2.16, 8.638, 2.29], [-6.478, 4.319, 2.29], [2.16, 4.319, 2.29], [2.16, 8.638, 2.29], [-2.16, 4.319, 2.29], [0.0, 4.319, 3.818], [0.0, 8.638, 3.818], [-4.319, 4.319, 3.818], [-4.319, 8.638, 3.818], [4.319, 8.638, 3.818], [0.0, 6.478, 5.344], [-4.319, 2.16, 5.344], [-4.319, 6.478, 5.344], [-4.319, 10.797, 5.344], [0.0, 2.16, 5.344], [-6.476, 6.557, 6.808], [2.17, 6.535, 6.88], [-2.163, 2.15, 6.928], [-2.163, 6.433, 6.867], [-2.171, 10.742, 6.849], [-6.667, 4.365, 8.228], [-6.28, 8.672, 8.377], [-2.142, 8.578, 8.388], [-2.125, 4.328, 8.488], [2.153, 8.626, 8.506], [-4.535, 4.369, 9.645], [0.254, 4.376, 9.856], [-0.045, 8.516, 9.996], [-4.194, 8.517, 10.062], [-0.003, 0.114, 10.03], [-0.39, 10.88, 11.315], [-0.343, 2.338, 11.414], [-3.202, 10.845, 11.472], [-4.606, 6.304, 11.496], [-0.051, 6.347, 11.573], [-2.341, 4.346, 12.311], [-7.515, 5.441, 13.611], [-4.13, 7.878, 13.918], [1.673, 6.925, 13.965], [-3.821, 10.992, 14.16], [-0.749, 10.482, 14.201], [-2.154, 1.194, 14.335], [1.667, 3.96, 14.358], [-4.574, 4.748, 14.424], [-1.259, 7.651, 14.418], [1.801, 6.978, 17.096], [-7.652, 5.305, 17.054], [-2.008, 1.402, 17.132], [-3.788, 10.928, 17.113], [-4.192, 7.864, 17.075], [1.396, 3.96, 17.147], [-4.608, 4.858, 17.21], [-1.2, 7.386, 17.178], [-0.729, 10.471, 17.174], [-1.603, 4.397, 17.269], [-4.197, 7.915, 20.044], [1.834, 6.96, 20.103], [-0.716, 10.446, 20.089], [-7.647, 5.269, 20.043], [-1.633, 4.43, 20.238], [-3.757, 10.907, 20.132], [-2.009, 1.348, 20.165], [-4.637, 4.88, 20.209], [1.375, 3.959, 20.157], [-1.166, 7.434, 20.086]]}, "structure_relaxed_in_r2scan": {"lattice_angstrom": [[4.319, 8.638, 0.0], [-8.638, 4.319, 0.0], [-3.131, -3.38, 38.851]], "species": ["S", "S", "S", "S", "S", "La", "La", "La", "La", "La", "S", "S", "S", "S", "S", "S", "As", "La", "La", "La", "La", "La", "As", "As", "As", "As", "As", "In", "In", "In", "In", "In", "As", "As", "As", "As", "As", "In", "In", "In", "In", "In", "As", "As", "As", "As", "As", "In", "In", "In", "In", "In", "As", "As", "As", "As", "As", "In", "In", "In", "In", "In", "As", "As", "As", "As", "As", "In", "In", "In", "In", "In", "As", "As", "As", "As", "As", "In", "In", "In", "In", "In", "As", "As", "As", "As", "As", "In", "In", "In", "In", "In", "As", "As", "In", "As", "As", "La", "La", "La", "La", "As", "La", "S", "S", "S", "S", "S", "S", "La", "La", "S", "La", "La", "La", "S", "S", "La", "La", "La", "La", "La", "S", "S", "S", "S", "S"], "cartesian_positions_angstrom": [[-1.923, 5.191, -16.038], [-5.214, 2.635, -16.095], [1.428, 8.178, -15.864], [0.503, 1.511, -15.945], [-4.438, 8.582, -16.013], [-1.542, 8.444, -15.553], [-4.89, 5.487, -15.502], [1.277, 4.356, -15.302], [-4.346, 11.557, -15.376], [-2.307, 2.46, -15.032], [-2.617, 10.708, -13.325], [2.504, 5.981, -13.404], [-6.117, 6.719, -13.336], [-1.957, 7.211, -13.167], [-0.514, 3.987, -13.25], [-3.911, 4.045, -13.259], [2.147, 9.141, -12.333], [0.208, 6.335, -11.701], [-4.044, 6.326, -11.47], [0.336, 2.135, -11.432], [-0.348, 10.736, -11.462], [-4.412, 10.724, -11.221], [2.118, 8.406, -10.003], [-6.423, 4.288, -10.104], [-2.282, 8.618, -10.047], [-2.107, 4.202, -10.148], [-6.456, 8.571, -10.059], [-0.029, 4.35, -8.445], [-4.196, 4.292, -8.429], [-4.363, 8.595, -8.331], [-0.197, 8.642, -8.384], [-8.494, 4.373, -8.363], [-0.001, 10.799, -6.884], [-4.323, 6.43, -6.867], [-4.332, 10.818, -6.893], [0.003, 2.209, -6.88], [0.003, 6.485, -6.892], [2.16, 6.478, -5.344], [-2.16, 2.16, -5.344], [-2.16, 6.478, -5.344], [-2.16, 10.797, -5.344], [-6.478, 6.478, -5.344], [2.16, 8.638, -3.818], [-2.16, 4.319, -3.818], [-2.16, 8.638, -3.818], [-6.478, 4.319, -3.818], [2.16, 4.319, -3.818], [-4.319, 8.638, -2.29], [0.0, 0.0, -2.29], [0.0, 4.319, -2.29], [0.0, 8.638, -2.29], [-4.319, 4.319, -2.29], [-4.319, 10.797, -0.764], [0.0, 2.16, -0.764], [0.0, 6.478, -0.764], [-4.319, 2.16, -0.764], [-4.319, 6.478, -0.764], [-2.16, 6.478, 0.764], [-2.16, 10.797, 0.764], [-6.478, 6.478, 0.764], [2.16, 6.478, 0.764], [-2.16, 2.16, 0.764], [-2.16, 8.638, 2.29], [-6.478, 4.319, 2.29], [2.16, 4.319, 2.29], [2.16, 8.638, 2.29], [-2.16, 4.319, 2.29], [0.0, 4.319, 3.818], [0.0, 8.638, 3.818], [-4.319, 4.319, 3.818], [-4.319, 8.638, 3.818], [4.319, 8.638, 3.818], [0.0, 6.478, 5.344], [-4.319, 2.16, 5.344], [-4.319, 6.478, 5.344], [-4.319, 10.797, 5.344], [0.0, 2.16, 5.344], [-6.471, 6.56, 6.832], [2.168, 6.524, 6.901], [-2.16, 2.151, 6.944], [-2.163, 6.431, 6.878], [-2.169, 10.754, 6.874], [-6.664, 4.377, 8.239], [-6.258, 8.671, 8.388], [-2.137, 8.576, 8.374], [-2.112, 4.329, 8.474], [2.163, 8.628, 8.498], [-4.521, 4.351, 9.665], [0.268, 4.357, 9.882], [-0.043, 8.549, 10.002], [-4.159, 8.515, 10.106], [0.001, 0.12, 10.075], [-0.412, 10.876, 11.314], [-0.426, 2.345, 11.416], [-3.243, 10.85, 11.49], [-4.607, 6.306, 11.475], [-0.002, 6.38, 11.528], [-2.288, 4.435, 12.355], [-7.654, 5.437, 13.685], [-4.171, 7.848, 13.94], [1.652, 6.9, 13.987], [-3.82, 10.959, 14.168], [-0.714, 10.497, 14.209], [-2.133, 1.165, 14.36], [1.62, 3.96, 14.359], [-4.626, 4.764, 14.413], [-1.268, 7.656, 14.399], [1.791, 6.964, 17.058], [-7.657, 5.289, 17.001], [-2.016, 1.36, 17.176], [-3.796, 10.913, 17.16], [-4.186, 7.85, 17.02], [1.415, 3.952, 17.184], [-4.629, 4.845, 17.218], [-1.199, 7.373, 17.17], [-0.73, 10.441, 17.155], [-1.605, 4.396, 17.248], [-4.231, 7.883, 19.999], [1.857, 6.957, 20.063], [-0.75, 10.454, 20.072], [-7.665, 5.245, 20.015], [-1.626, 4.413, 20.189], [-3.777, 10.884, 20.183], [-2.024, 1.359, 20.246], [-4.64, 4.85, 20.217], [1.372, 3.938, 20.245], [-1.176, 7.453, 20.104]]}}, {"contact_face": "(110)", "contact_strains_percent": [3.7, -2.2], "area_angstrom2": 74.6, "formula": "As36In34La21S21", "electron_barrier_eV": -0.87, "hole_barrier_eV": 1.12, "interface_energy_J_per_m2": 0.71, "rough_electron_barriers_at_the_semiconductors_upper_and_lower_faces_from_the_field_in_its_middle_eV": [-0.76, -0.97], "k_mesh": [4, 2, 1], "largest_force_eV_per_angstrom": 0.119, "relaxation_settled": true, "thickest_mixed_layer_angstrom": 0.5, "contact_atoms": 42, "contact_atoms_over_3.6_angstrom_from_the_semiconductors": 32, "structure_from_the_learned_potential": {"lattice_angstrom": [[4.319, 4.319, 0.0], [-8.638, 8.638, 0.0], [-0.765, -2.75, 43.523]], "species": ["S", "S", "S", "La", "La", "La", "S", "S", "S", "La", "In", "In", "La", "La", "As", "As", "As", "As", "In", "In", "In", "In", "As", "As", "As", "As", "In", "In", "In", "In", "As", "As", "As", "As", "In", "In", "In", "In", "As", "As", "As", "As", "In", "In", "In", "In", "As", "As", "As", "As", "In", "In", "In", "In", "As", "As", "As", "As", "In", "In", "In", "In", "As", "As", "As", "As", "In", "In", "In", "In", "As", "As", "As", "As", "In", "In", "In", "In", "As", "As", "As", "As", "La", "La", "La", "S", "S", "S", "La", "La", "La", "S", "S", "S", "La", "La", "La", "S", "S", "S", "La", "La", "La", "S", "S", "S", "La", "La", "La", "S", "S", "S"], "cartesian_positions_angstrom": [[-0.003, 8.621, -18.343], [-2.927, 11.587, -18.176], [2.927, 5.657, -18.185], [0.692, 3.58, -18.246], [-5.008, 9.351, -18.236], [-2.158, 6.46, -18.157], [-6.485, 10.782, -16.364], [-0.901, 4.812, -16.256], [-3.42, 8.1, -16.258], [-4.321, 12.947, -15.715], [-5.598, 8.44, -14.405], [1.27, 4.499, -14.423], [-2.181, 4.287, -13.821], [-2.137, 8.655, -13.839], [-0.03, 2.173, -13.294], [-4.29, 10.764, -13.294], [-0.099, 6.537, -13.008], [-4.221, 6.399, -13.004], [-6.48, 10.787, -11.702], [2.243, 6.298, -11.437], [-6.565, 6.636, -11.435], [-2.162, 6.473, -11.155], [-2.175, 8.748, -9.919], [2.182, 4.18, -9.978], [-2.143, 4.192, -9.924], [-6.497, 8.756, -9.981], [0.046, 4.287, -8.396], [4.32, 4.313, -8.405], [0.002, 8.631, -8.369], [-4.367, 8.66, -8.393], [-0.001, 2.14, -6.888], [-0.0, 6.454, -6.901], [-4.316, 6.49, -6.902], [-4.317, 10.806, -6.886], [-6.478, 6.478, -5.344], [2.16, 2.16, -5.344], [-2.16, 2.16, -5.344], [-2.16, 6.478, -5.344], [-6.478, 8.638, -3.818], [2.16, 4.319, -3.818], [-2.16, 4.319, -3.818], [-2.16, 8.638, -3.818], [-4.319, 4.319, -2.29], [-4.319, 8.638, -2.29], [4.319, 4.319, -2.29], [0.0, 4.319, -2.29], [-4.319, 6.478, -0.764], [-4.319, 10.797, -0.764], [0.0, 2.16, -0.764], [0.0, 6.478, -0.764], [-2.16, 2.16, 0.764], [-2.16, 6.478, 0.764], [-6.478, 6.478, 0.764], [2.16, 2.16, 0.764], [-2.16, 4.319, 2.29], [-2.16, 8.638, 2.29], [-6.478, 8.638, 2.29], [2.16, 4.319, 2.29], [4.319, 4.319, 3.818], [0.0, 4.319, 3.818], [0.0, 8.638, 3.818], [-4.319, 8.638, 3.818], [0.0, 2.16, 5.344], [0.0, 6.478, 5.344], [-4.319, 6.478, 5.344], [-4.319, 10.797, 5.344], [-6.472, 6.555, 6.856], [2.161, 2.116, 6.856], [2.154, 6.555, 6.845], [-2.164, 6.407, 6.863], [-2.086, 8.641, 8.276], [2.094, 4.345, 8.294], [-2.239, 4.303, 8.506], [-6.399, 8.657, 8.496], [-0.086, 0.05, 9.742], [0.003, 4.33, 9.875], [-4.058, 8.642, 9.913], [-0.164, 8.635, 10.017], [-4.427, 10.929, 11.534], [-4.29, 6.514, 11.564], [0.028, 2.191, 11.613], [0.038, 6.32, 11.723], [-6.412, 8.513, 12.216], [2.32, 4.507, 12.659], [-2.393, 4.413, 12.708], [-1.694, 2.204, 14.779], [-4.111, 5.168, 14.88], [-7.321, 8.106, 14.828], [-5.758, 6.58, 16.592], [-0.024, 0.927, 16.718], [-2.999, 3.625, 16.824], [2.108, 3.037, 16.979], [-3.624, 8.758, 17.0], [-0.797, 5.818, 17.076], [-5.064, 10.211, 18.962], [0.681, 4.421, 19.039], [-2.231, 7.302, 19.007], [-4.408, 5.158, 18.925], [-7.219, 8.041, 18.863], [-1.472, 2.261, 18.965], [-0.028, 0.828, 21.09], [-2.932, 3.712, 21.108], [-5.811, 6.607, 21.08], [-3.646, 8.758, 21.079], [2.128, 2.985, 21.09], [-0.778, 5.871, 21.129], [0.694, 4.407, 23.207], [-2.227, 7.341, 23.211], [-5.078, 10.192, 23.158], [-7.237, 8.03, 23.201], [-1.501, 2.284, 23.21], [-4.355, 5.143, 23.212]]}, "structure_relaxed_in_r2scan": {"lattice_angstrom": [[4.319, 4.319, 0.0], [-8.638, 8.638, 0.0], [-0.775, -2.744, 43.444]], "species": ["S", "S", "S", "La", "La", "La", "S", "S", "S", "La", "In", "In", "La", "La", "As", "As", "As", "As", "In", "In", "In", "In", "As", "As", "As", "As", "In", "In", "In", "In", "As", "As", "As", "As", "In", "In", "In", "In", "As", "As", "As", "As", "In", "In", "In", "In", "As", "As", "As", "As", "In", "In", "In", "In", "As", "As", "As", "As", "In", "In", "In", "In", "As", "As", "As", "As", "In", "In", "In", "In", "As", "As", "As", "As", "In", "In", "In", "In", "As", "As", "As", "As", "La", "La", "La", "S", "S", "S", "La", "La", "La", "S", "S", "S", "La", "La", "La", "S", "S", "S", "La", "La", "La", "S", "S", "S", "La", "La", "La", "S", "S", "S"], "cartesian_positions_angstrom": [[-0.006, 8.62, -18.271], [-2.934, 11.593, -18.144], [2.936, 5.656, -18.152], [0.71, 3.565, -18.249], [-5.028, 9.368, -18.238], [-2.164, 6.458, -18.161], [-6.481, 10.787, -16.285], [-0.869, 4.793, -16.24], [-3.455, 8.125, -16.24], [-4.321, 12.952, -15.795], [-5.601, 8.434, -14.394], [1.275, 4.506, -14.407], [-2.178, 4.292, -13.881], [-2.141, 8.653, -13.892], [-0.05, 2.162, -13.291], [-4.267, 10.78, -13.294], [-0.125, 6.539, -12.987], [-4.196, 6.406, -12.983], [-6.477, 10.79, -11.75], [2.215, 6.284, -11.481], [-6.535, 6.656, -11.479], [-2.159, 6.475, -11.162], [-2.177, 8.76, -9.906], [2.178, 4.177, -9.964], [-2.142, 4.187, -9.911], [-6.496, 8.766, -9.964], [0.036, 4.288, -8.405], [4.32, 4.315, -8.417], [0.002, 8.634, -8.39], [-4.357, 8.66, -8.403], [-0.001, 2.144, -6.864], [-0.001, 6.463, -6.878], [-4.318, 6.486, -6.878], [-4.318, 10.806, -6.864], [-6.478, 6.478, -5.344], [2.16, 2.16, -5.344], [-2.16, 2.16, -5.344], [-2.16, 6.478, -5.344], [-6.478, 8.638, -3.818], [2.16, 4.319, -3.818], [-2.16, 4.319, -3.818], [-2.16, 8.638, -3.818], [-4.319, 4.319, -2.29], [-4.319, 8.638, -2.29], [4.319, 4.319, -2.29], [0.0, 4.319, -2.29], [-4.319, 6.478, -0.764], [-4.319, 10.797, -0.764], [0.0, 2.16, -0.764], [0.0, 6.478, -0.764], [-2.16, 2.16, 0.764], [-2.16, 6.478, 0.764], [-6.478, 6.478, 0.764], [2.16, 2.16, 0.764], [-2.16, 4.319, 2.29], [-2.16, 8.638, 2.29], [-6.478, 8.638, 2.29], [2.16, 4.319, 2.29], [4.319, 4.319, 3.818], [0.0, 4.319, 3.818], [0.0, 8.638, 3.818], [-4.319, 8.638, 3.818], [0.0, 2.16, 5.344], [0.0, 6.478, 5.344], [-4.319, 6.478, 5.344], [-4.319, 10.797, 5.344], [-6.465, 6.551, 6.886], [2.16, 2.107, 6.876], [2.155, 6.548, 6.863], [-2.165, 6.401, 6.89], [-2.064, 8.636, 8.302], [2.092, 4.334, 8.283], [-2.216, 4.295, 8.504], [-6.394, 8.651, 8.497], [-0.097, 0.034, 9.764], [0.024, 4.294, 9.922], [-4.04, 8.673, 9.957], [-0.13, 8.597, 10.07], [-4.404, 10.952, 11.541], [-4.272, 6.517, 11.545], [0.041, 2.134, 11.57], [0.072, 6.266, 11.743], [-6.41, 8.468, 12.285], [2.358, 4.528, 12.834], [-2.386, 4.445, 12.82], [-1.642, 2.27, 14.783], [-4.148, 5.166, 14.874], [-7.394, 8.1, 14.817], [-5.802, 6.581, 16.623], [-0.027, 0.937, 16.788], [-3.031, 3.622, 16.847], [2.105, 3.075, 16.938], [-3.648, 8.752, 16.979], [-0.814, 5.811, 17.032], [-5.083, 10.222, 18.944], [0.656, 4.436, 19.024], [-2.245, 7.294, 18.984], [-4.429, 5.163, 18.897], [-7.225, 8.044, 18.837], [-1.492, 2.27, 18.952], [-0.033, 0.833, 21.076], [-2.949, 3.711, 21.094], [-5.832, 6.609, 21.067], [-3.654, 8.759, 21.047], [2.115, 3.0, 21.062], [-0.795, 5.879, 21.118], [0.679, 4.417, 23.18], [-2.237, 7.338, 23.182], [-5.092, 10.197, 23.109], [-7.247, 8.037, 23.152], [-1.511, 2.295, 23.178], [-4.369, 5.145, 23.18]]}}], "notes_on_the_results": {"notes": ["in cells 1 and 2 the two interfaces together are rich in the semiconductor's anions, as the search could choose among a face's endings and add atoms; a real contact with fewer to draw on could have another barrier", "at electron barriers under 0.11 eV the Fermi level is inside r²SCAN's own conduction band, whose electrons may hold the barrier up", "at hole barriers under 0.05 eV the Fermi level is inside r²SCAN's own valence band, whose holes may hold the barrier up", "in 1 of its 3 cells the two crystals have mixed, so the interface isn't abrupt: the barrier there is that of the mixed layer found, and not of the contact's own crystal and face, and the interface energy includes the heat of that reaction, as far as this thin cell and short search let it go", "the search could add or remove atoms at the chemical potentials given, as if from a reservoir, and the interface energy includes what that gained; had the two crystals been their only source, with pure elements left over, the same cells would give 0.56 J/m², or less if those elements reacted in turn"]}, "run_times": ["structure search with the learned potential PET-MAD, 3 runs (54 to 127 atoms): 406 to 880 s each on 16 vCPUs (AMD EPYC).", "r²SCAN relaxation in our DFT code, 3 runs (54 to 127 atoms): 50 to 169 s each on 16 vCPUs (AMD EPYC, Intel Xeon).", "r²SCAN single point in our DFT code (54 atoms): 301 s on 16 vCPUs (Intel Xeon).", "r²SCAN single point in our DFT code (127 atoms): 424 s on 60 vCPUs (AMD EPYC).", "r²SCAN single point in our DFT code (112 atoms): 109 s on 16 vCPUs (Intel Xeon)."]}